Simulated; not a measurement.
{"material": "amorphous SiO₂/largely crystalline HfO₂ with an oxide layer of 75% Lu and 25% Sc", "family": "dipole layers between amorphous silica and largely crystalline hafnia", "design": {"dopant": "Sc", "codopant": "Lu", "share": 75}, "added_cations_1e14_per_cm2": {"Lu": 5.44, "Sc": 1.81}, "method": "Learned potentials made this structure. NEP89 quenched the two films, and PET-MAD relaxed them, and then, with every mass set to 25 u, melted the middle of the stack at 5000 K, held it at 3200 K for 4.5 ps, cooled it to 1400 K in 9 ps and then to 100 K, and relaxed it. r²SCAN at 500 eV (PAW, Γ point, dipole correction) then relaxed it for up to 12 steps, towards 0.12 eV/Å. Atoms tagged 0 stayed where the potentials put them, and those tagged 2 moved as one body. The undoped stacks' and crystalline oxides' values were calculated beforehand in the DFT code, with the same PAW files. A threshold shift is the vacuum step of a blank, which is the same stack with a layer of HfO₂, less this stack's.", "check_against_measurements": "This method missed its check: for six elements, differences between mean shifts were 0.32 V off, where 0.25 was allowed and predicting no change gives 0.44. That supports a large change's direction, and not its size. The other quantities are unchecked. No measured shift was compared for Lu. Measured with Sc alone, in other stacks: −0.05 V for a whole film of its oxide, with fixed charge taken out (Adachi et al., ECS Transactions 11(4), 157, 2007).", "limits": "There is no silicon channel, gate metal or fixed charge, and the layer was put at the interface by hand. The potentials have no explicit long-range electrostatics. PET-MAD's energies favour large dipoles more than r²SCAN's do, so it probably exaggerates differences between layers. The slab's free faces can set its gap. The melt's height is fixed by an assumed volume for each oxide, which the added thickness mostly repeats.", "note": "This is one small glass. Its step scatters from glass to glass by 0.6 to 1.2 V, depending on the layer, so only the mean of many is a prediction. A state's shares are as the DFT code divides it among the atoms, and another division would give other shares.", "zero_of_the_shifts": "The blank only adds HfO₂ to HfO₂, which should shift nothing, yet its vacuum step lies 0.26 ± 0.05 V from that of the stack with no layer, for an unknown cause. So the zero of these shifts is unsure by about that much, and those from the blank were mostly more negative than the measured ones. This layer's mean shift is negative from the blank and positive from the stack with no layer, so the calculation doesn't show which way it moves a threshold.", "threshold_shift_of_all_cells_V": {"mean": -0.256, "standard_error": 0.078, "cells": 124, "mean_from_the_stack_with_no_layer": 0.012}, "r2SCAN": {"vacuum_step_hafnia_less_silica_eV": -1.667, "slab_gap_eV": 4.031, "highest_filled_state_shares": {"O": 0.91, "Si": 0.04, "Hf": 0.0, "Lu": 0.06, "Sc": 0.0}, "lowest_empty_state_shares": {"O": 0.39, "Si": 0.0, "Hf": 0.43, "Lu": 0.02, "Sc": 0.16}, "threshold_shift_V": 0.401, "largest_force_left_eV_per_angstrom": 0.277, "dopants": {"Lu": {"effective_coordination_number": 5.46, "oxygen_bond_angstrom": 2.197, "share_of_its_oxygens_on_Si": 0.48, "share_of_its_oxygens_on_Hf": 0.55}, "Sc": {"effective_coordination_number": 4.87, "oxygen_bond_angstrom": 2.087, "share_of_its_oxygens_on_Si": 0.4, "share_of_its_oxygens_on_Hf": 0.7}}, "Si_O_Si_bridges": 41, "oxygens_on_one_Si": 14, "O_O_bonds": 0}, "structure_from_the_learned_potentials": {"cell_angstrom": [10.5, 10.5, 29.0], "elements": "O O Si O O O O O O Si Si O Si Si Si O O O Si O O O Si O O O Si Si O O Si O O O Si O Si O O Si O O O O O Si O Si O Si Si O O Si Si Si O O O O O Si O O O O Si Si O O O O Hf O O Hf Hf O O Hf O O O Hf O O O O O O O O O Hf O O O Hf Hf O O Hf O Hf O O Hf O Hf O Hf O O O Hf O Hf Hf O O O O O Hf Hf O Hf Hf Hf Hf O O O O O O Hf O O O O Hf O O Lu Lu O O Sc O O O O O Lu Lu Sc Lu O O O Lu O O", "tags": "01111011100000101111101111100001011011100010001001100011011011101101010121122121111122211211222211222111122221212111122222112112111111221122222211111111111111111111", "positions_angstrom": [[4.499, 5.243, 8.096], [3.439, 7.689, 12.094], [2.688, 3.274, 10.929], [5.934, 4.054, 13.18], [6.929, 9.661, 11.541], [5.368, 9.921, 7.926], [2.013, 6.925, 15.35], [10.222, 0.028, 10.045], [9.753, 5.403, 10.868], [0.792, 3.009, 8.747], [7.914, 2.068, 6.472], [8.447, 5.785, 8.606], [2.76, 0.124, 5.732], [0.438, 2.083, 5.962], [8.964, 6.503, 9.969], [2.792, 8.955, 5.319], [6.713, 2.047, 14.916], [9.893, 7.814, 9.555], [4.891, 8.579, 15.217], [7.819, 7.186, 10.907], [1.392, 8.6, 11.015], [0.823, 3.657, 5.577], [6.747, 0.758, 11.338], [5.992, 1.045, 9.934], [9.457, 8.939, 11.92], [8.212, 1.445, 11.213], [0.105, 2.451, 13.517], [3.788, 9.513, 8.12], [1.086, 4.467, 8.028], [6.609, 2.054, 5.467], [2.963, 7.455, 6.149], [5.336, 6.318, 10.546], [4.731, 3.863, 5.842], [5.855, 1.383, 12.556], [4.201, 5.656, 9.653], [4.02, 1.155, 5.314], [0.214, 5.015, 12.142], [4.189, 2.388, 14.41], [2.588, 3.96, 16.107], [8.201, 5.135, 7.149], [9.337, 1.757, 5.719], [6.716, 5.608, 6.58], [0.137, 1.657, 12.095], [8.079, 3.522, 7.176], [2.84, 0.066, 7.351], [6.01, 0.874, 8.342], [3.883, 4.328, 10.589], [5.057, 2.26, 6.0], [9.622, 5.495, 6.378], [9.762, 1.442, 10.748], [5.78, 2.579, 13.723], [3.342, 8.028, 7.626], [1.396, 0.926, 5.272], [5.08, 5.308, 6.567], [2.905, 8.026, 10.592], [7.898, 8.416, 11.976], [7.493, 1.018, 7.663], [3.413, 4.88, 13.906], [3.192, 2.052, 11.792], [1.676, 6.366, 6.166], [1.501, 4.198, 11.575], [2.942, 3.496, 14.586], [10.02, 2.683, 9.717], [4.261, 6.503, 5.769], [3.529, 9.294, 9.743], [4.251, 8.044, 16.682], [0.707, 5.04, 6.516], [10.375, 8.993, 10.574], [0.707, 1.94, 7.544], [2.137, 2.676, 9.537], [5.08, 1.998, 7.613], [5.604, 10.342, 20.07], [9.098, 4.784, 22.189], [2.292, 7.577, 19.211], [3.815, 10.314, 18.138], [3.846, 2.197, 23.295], [7.346, 2.198, 23.297], [4.011, 9.509, 14.274], [5.596, 6.146, 23.67], [0.214, 10.239, 15.221], [2.066, 10.337, 20.022], [9.19, 7.638, 19.793], [5.509, 7.497, 19.557], [9.039, 9.175, 18.397], [0.342, 8.92, 21.913], [9.099, 3.342, 23.719], [3.846, 8.92, 21.91], [6.259, 9.357, 15.774], [5.648, 2.378, 19.927], [3.85, 6.198, 21.711], [1.319, 10.106, 13.556], [0.227, 10.436, 18.224], [7.341, 8.918, 21.912], [9.091, 10.032, 22.196], [7.344, 6.2, 21.711], [9.092, 0.898, 23.669], [2.082, 5.063, 19.943], [0.372, 6.474, 19.517], [5.594, 10.036, 22.199], [7.351, 3.669, 21.903], [2.095, 3.339, 23.713], [2.153, 3.724, 18.214], [3.939, 2.644, 18.076], [5.643, 3.751, 18.467], [7.216, 5.071, 18.121], [0.347, 6.2, 21.71], [5.599, 4.786, 22.188], [5.595, 0.901, 23.676], [0.343, 7.443, 23.299], [8.994, 10.323, 20.09], [3.845, 7.444, 23.299], [2.14, 2.366, 19.8], [9.09, 8.588, 23.724], [5.546, 5.009, 20.09], [0.345, 1.359, 19.627], [4.038, 5.247, 17.952], [7.396, 6.501, 19.499], [0.345, 2.196, 23.293], [2.094, 6.144, 23.666], [3.849, 3.668, 21.901], [2.095, 0.897, 23.666], [0.342, 0.949, 21.71], [0.5, 5.316, 17.794], [7.329, 1.234, 19.66], [7.341, 7.444, 23.3], [9.216, 5.136, 19.923], [0.193, 6.666, 16.15], [2.094, 10.031, 22.194], [2.017, 9.374, 18.138], [3.874, 6.361, 19.646], [1.807, 9.992, 16.263], [9.048, 2.366, 19.746], [1.71, 2.543, 14.037], [7.518, 7.854, 17.913], [3.852, 0.949, 21.712], [2.094, 8.587, 23.722], [3.884, 1.179, 19.618], [7.324, 10.445, 18.111], [7.342, 0.95, 21.713], [0.347, 3.669, 21.899], [5.592, 8.59, 23.728], [2.098, 4.783, 22.188], [9.095, 6.146, 23.668], [5.597, 3.344, 23.714], [9.063, 3.836, 18.186], [3.752, 6.0, 15.87], [5.114, 7.078, 14.529], [0.44, 2.701, 17.976], [8.089, 8.024, 15.313], [0.56, 6.322, 12.959], [8.86, 9.891, 16.202], [10.246, 8.273, 14.897], [7.211, 2.47, 17.788], [0.203, 7.917, 17.752], [3.128, 0.694, 13.328], [5.621, 9.073, 18.14], [7.346, 0.781, 16.211], [1.718, 7.964, 13.437], [9.905, 1.579, 14.681], [10.031, 3.935, 13.216], [7.537, 7.941, 13.45], [4.98, 5.869, 12.592], [8.825, 6.272, 15.873], [2.866, 6.638, 9.749]]}, "structure_after_r2SCAN": {"cell_angstrom": [10.5, 10.5, 29.0], "elements": "O O Si O O O O O O Si Si O Si Si Si O O O Si O O O Si O O O Si Si O O Si O O O Si O Si O O Si O O O O O Si O Si O Si Si O O Si Si Si O O O O O Si O O O O Si Si O O O O Hf O O Hf Hf O O Hf O O O Hf O O O O O O O O O Hf O O O Hf Hf O O Hf O Hf O O Hf O Hf O Hf O O O Hf O Hf Hf O O O O O Hf Hf O Hf Hf Hf Hf O O O O O O Hf O O O O Hf O O Lu Lu O O Sc O O O O O Lu Lu Sc Lu O O O Lu O O", "tags": "01111011100000101111101111100001011011100010001001100011011011101101010121122121111122211211222211222111122221212111122222112112111111221122222211111111111111111111", "positions_angstrom": [[4.499, 5.243, 8.096], [3.429, 7.726, 12.006], [2.69, 3.355, 10.952], [6.06, 4.228, 13.0], [7.004, 9.727, 11.61], [5.368, 9.921, 7.926], [2.294, 7.371, 15.036], [10.278, 0.14, 10.011], [9.855, 5.64, 10.844], [0.792, 3.009, 8.747], [7.914, 2.068, 6.472], [8.447, 5.785, 8.606], [2.76, 0.124, 5.732], [0.438, 2.083, 5.962], [8.966, 6.616, 9.897], [2.792, 8.955, 5.319], [6.847, 2.326, 14.774], [9.822, 7.95, 9.398], [5.163, 8.821, 14.965], [7.818, 7.284, 10.847], [1.382, 8.585, 10.843], [0.823, 3.657, 5.577], [6.782, 0.811, 11.34], [6.017, 1.031, 9.932], [9.561, 8.965, 11.829], [8.246, 1.491, 11.208], [0.157, 2.653, 13.46], [3.788, 9.513, 8.12], [1.086, 4.467, 8.028], [6.609, 2.054, 5.467], [2.963, 7.455, 6.149], [5.336, 6.435, 10.394], [4.731, 3.863, 5.842], [5.908, 1.522, 12.509], [4.181, 5.686, 9.61], [4.02, 1.155, 5.314], [0.226, 5.15, 12.134], [4.3, 2.678, 14.337], [2.777, 4.376, 15.898], [8.201, 5.135, 7.149], [9.337, 1.757, 5.719], [6.716, 5.608, 6.58], [0.156, 1.79, 12.088], [8.079, 3.522, 7.176], [2.84, 0.066, 7.351], [6.01, 0.874, 8.342], [3.894, 4.385, 10.562], [5.057, 2.26, 6.0], [9.622, 5.495, 6.378], [9.788, 1.532, 10.744], [5.861, 2.777, 13.586], [3.342, 8.028, 7.626], [1.396, 0.926, 5.272], [5.08, 5.308, 6.567], [2.927, 8.033, 10.502], [7.991, 8.473, 11.958], [7.493, 1.018, 7.663], [3.529, 5.123, 13.666], [3.211, 2.2, 11.89], [1.676, 6.366, 6.166], [1.508, 4.32, 11.573], [3.05, 3.782, 14.406], [9.995, 2.763, 9.699], [4.261, 6.503, 5.769], [3.556, 9.32, 9.726], [4.41, 8.455, 16.453], [0.707, 5.04, 6.516], [10.384, 9.078, 10.427], [0.707, 1.94, 7.544], [2.105, 2.685, 9.6], [5.08, 1.998, 7.613], [6.024, 10.863, 19.705], [9.52, 5.319, 21.824], [2.694, 8.089, 18.879], [4.254, 10.834, 17.754], [4.269, 2.732, 22.93], [7.769, 2.733, 22.932], [4.389, 9.736, 13.942], [6.018, 6.681, 23.305], [0.487, 10.489, 15.122], [2.455, 10.802, 19.591], [9.594, 8.162, 19.484], [5.92, 8.021, 19.181], [9.459, 9.646, 18.049], [0.765, 9.455, 21.548], [9.521, 3.876, 23.354], [4.268, 9.454, 21.545], [6.555, 9.462, 15.519], [6.09, 2.896, 19.553], [4.272, 6.733, 21.346], [1.366, 10.323, 13.358], [0.645, 10.894, 17.698], [7.763, 9.453, 21.547], [9.513, 10.567, 21.831], [7.766, 6.734, 21.346], [9.514, 1.433, 23.304], [2.513, 5.586, 19.648], [0.797, 7.022, 19.196], [6.016, 10.571, 21.834], [7.773, 4.204, 21.538], [2.518, 3.874, 23.348], [2.533, 4.194, 17.985], [4.336, 3.135, 17.761], [6.043, 4.263, 18.119], [7.593, 5.574, 17.832], [0.769, 6.735, 21.345], [6.021, 5.321, 21.823], [6.017, 1.436, 23.311], [0.765, 7.978, 22.934], [9.481, 10.861, 19.708], [4.267, 7.979, 22.934], [2.529, 2.822, 19.497], [9.512, 9.122, 23.359], [5.938, 5.526, 19.74], [0.734, 1.795, 19.218], [4.407, 5.689, 17.645], [7.796, 7.009, 19.176], [0.767, 2.731, 22.928], [2.516, 6.679, 23.301], [4.271, 4.203, 21.536], [2.517, 1.432, 23.301], [0.764, 1.484, 21.345], [0.951, 5.763, 17.56], [7.772, 1.766, 19.296], [7.763, 7.978, 22.935], [9.615, 5.671, 19.593], [0.519, 6.932, 15.856], [2.516, 10.566, 21.829], [2.516, 9.833, 17.689], [4.29, 6.889, 19.287], [2.331, 10.559, 15.805], [9.47, 2.886, 19.394], [1.724, 2.846, 14.041], [7.945, 8.314, 17.565], [4.274, 1.484, 21.347], [2.516, 9.122, 23.357], [4.307, 1.673, 19.252], [7.757, 10.982, 17.745], [7.764, 1.484, 21.348], [0.769, 4.204, 21.534], [6.014, 9.125, 23.363], [2.52, 5.318, 21.823], [9.517, 6.681, 23.303], [6.019, 3.878, 23.349], [9.492, 4.412, 17.85], [3.928, 6.338, 15.602], [5.33, 7.287, 14.348], [0.834, 3.162, 17.65], [8.334, 8.227, 15.267], [0.577, 6.346, 13.122], [9.137, 10.163, 15.963], [10.462, 8.54, 14.727], [7.705, 3.015, 17.411], [0.594, 8.342, 17.396], [3.218, 0.862, 13.498], [6.048, 9.589, 17.731], [8.094, 1.508, 15.922], [1.608, 8.171, 13.134], [9.948, 1.813, 14.682], [9.955, 4.058, 13.119], [7.758, 7.928, 13.418], [5.12, 6.057, 12.453], [9.169, 6.424, 15.813], [2.833, 6.639, 9.686]]}, "run_times": ["melt and quench of 2 cells with the learned potential PET-MAD, 64 runs (164 atoms): 2,024 to 5,140 s each on 4 vCPUs (AMD EPYC, Intel Xeon).", "r²SCAN relaxation, 128 runs (164 atoms): 130 to 1,020 s each on 16 vCPUs (AMD EPYC, Intel Xeon).", "HSE06 single point, 4 runs (164 atoms): 425 to 596 s each on 16 vCPUs (AMD EPYC)."]}